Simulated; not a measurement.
{"formula": "C6H6Cl2FeN2S2", "space_group": "C2/c", "property": "lattice thermal conductivity", "of": {"temperature_K": 300}, "method": {"name": "harmonic phonons by finite displacements in r²SCAN+rVV10", "program": "Our DFT code for the forces and phonopy 4.13 for the interpolation, with our own scripts for the force constants and sums", "known_error": "In our tests of r²SCAN, 11 of 136 crystals with a measured structure had an imaginary mode, and in 7 crystals whose lowest mode was at 20i to 73i cm⁻¹, VASP's lay within 9 cm⁻¹ of it."}, "notes": ["Its magnetic state has less symmetry than its space group, as has any distortion that comes with it, which can split modes, and where it makes two kinds of one named point, the softer is listed.", "The remaining notes are on the crystal's structure and ground state.", "Without a U, the gap in r²SCAN+rVV10 of a compound with moments on an open d shell can be several times too narrow.", "r²SCAN+rVV10 can choose the wrong magnetic order, or give one to a crystal that really has none."], "caution": "Some of these results are doubtful; see the notes after them.", "values": {"conductivity_W_per_m_K": null}, "structure": {"cell": {"a": 17.632, "b": 3.615, "c": 14.731, "beta": 95.48}, "sites": [["Fe", "4e", 0, 0.0394, 0.25], ["C", "8f", 0.0854, 0.1281, 0.0789], ["C", "8f", 0.1652, 0.0657, 0.6942], ["C", "8f", 0.2143, 0.0572, 0.6283], ["N", "8f", 0.092, 0.0394, 0.1659], ["H", "8f", 0.0331, 0.2259, 0.0428], ["H", "8f", 0.1788, 0.1486, 0.7643], ["H", "8f", 0.2257, 0.376, 0.3662], ["S", "8f", 0.1674, 0.0855, 0.0275], ["Cl", "8f", 0.064, 0.4632, 0.8468]], "relaxed_in": "r²SCAN+rVV10", "starting_structure": "a measured one from the Crystallography Open Database"}, "ground_state": {"method": "r²SCAN+rVV10", "program": "our DFT code", "energy_above_hull_meV_per_atom": 281, "magnetic_order": "antiferromagnetic"}, "notes_on_the_results": {"notes": ["No conductivity was calculated, since the Boltzmann equation needs every phonon to be real.", "There are imaginary modes at 4 of the 8 wavevectors that were calculated. The lowest calculated mode is 154i cm⁻¹ at Γ. It has 95% of its kinetic energy on Cl, and moves the atoms mostly along b. Cl moves furthest. So the crystal would distort at 0 K, unless zero-point motion prevents it. Heat can make such a structure stable, which harmonic phonons can't show.", "The remaining notes are on the crystal's structure and ground state.", "Its volume ends 5% smaller than in the measured structure from which it began. The calculation leaves out thermal and zero-point expansion."]}, "run_times": {"this_property": ["Our DFT code, r²SCAN+rVV10 single point, 523 runs (spin-polarised): from 86 s (76 atoms, 32 k-points) to 14 min (152 atoms, 16 k-points) on 16 vCPUs, summing to 46 h.", "Our DFT code, PBEsol+U single point, 2 runs (76 atoms, 12 k-points, spin-polarised): 13 to 61 s each on 16 vCPUs (AMD EPYC).", "Our DFT code, PBEsol+U search for the lowest filling of the orbitals (76 atoms, 4 k-points, spin-polarised, light settings): 5.9 min on 16 vCPUs (AMD EPYC).", "Our DFT code, PBEsol+U relaxation, 2 runs (76 atoms, spin-polarised): 63 s (50 k-points, 2 steps) and 78 s (12 k-points, 11 steps) on 16 vCPUs (AMD EPYC).", "Our DFT code, PBEsol+U single point with band energies, 3 runs (76 atoms, 50 k-points, spin-polarised): from 51 s (bands at 23 k-points) to 80 s (bands at 61 k-points) on 16 vCPUs (AMD EPYC), summing to 3.1 min.", "Our DFT code, PBEsol+U DFPT permittivity and Born charges with their ground state (76 atoms, 18 k-points, 32-point k-mesh for the field's response in a reduced basis, spin-polarised): 14 min on 32 vCPUs (AMD EPYC).", "phonopy, phonon spectrum and thermal properties from given force constants (38 atoms): 32 s on 4 vCPUs (AMD EPYC).", "phonopy, phonon density of states from given force constants (38 atoms): 11 s on 4 vCPUs (AMD EPYC).", "Together these used 746 vCPU-hours."]}}